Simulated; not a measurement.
{"formula": "CaGa2Se4", "space_group": "Fddd", "property": "point defect", "of": {"defect": "Ga vacancy", "site": ["Ga", "32h", 0.0848, 0.3044, 0.2497]}, "method": {"name": "HSE06 supercell at one k-point, with the atoms held where r²SCAN left them after a search in PBEsol, and corrected for its size", "program": "VASP 6.6.1, with our DFT code for the band gap and the permittivities, and pydefect 0.10.1 for the correction", "known_error": "This sort of defect wasn't checked systematically, but donors' levels deeper than 0.1 eV were 0.3 eV from measured ones on average, and anion vacancies' 0.5 eV; it binds localised holes less deeply than our study in r²SCAN, by up to 2 eV in the widest gaps."}, "notes": ["VASP then ran HSE06 on six of the defect's structures and on the perfect cell, with the atoms held. Those are the states that were stable in r²SCAN or might become so, and the hybrid hasn't tested any other charge. The valence-band top is the perfect cell's highest level, moved by r²SCAN's step from its k-point to the true top, and the gap of 3.0 eV is HSE06's by our DFT code.", "At a charge of −1 or above, the vacancy's holes can bond the anions around it in many ways. So further starting structures brought those anions together, or moved one towards the empty site. The most promising new structures, if any, were also relaxed in r²SCAN, and count where it finds them clearly lower. A still lower one isn't ruled out.", "Only the nearest neighbours are listed, so longer bonds may be left out.", "The remaining notes are on the crystal's structure and ground state.", "The gap in r²SCAN is typically 20 to 30% too narrow, by our tests."], "caution": "Some of these results are doubtful; see the notes after them.", "values": {"host_band_gap_eV": 3.03, "stable_charges": null, "transition_levels": [{"charges": "+2/+1", "above_valence_band_eV": null, "below_conduction_band_eV": null}, {"charges": "+1/-1", "above_valence_band_eV": null, "below_conduction_band_eV": null}, {"charges": "-1/-2", "above_valence_band_eV": 1.67, "below_conduction_band_eV": 1.37}, {"charges": "-2/-3", "above_valence_band_eV": 1.68, "below_conduction_band_eV": 1.35}]}, "structure": {"origin_choice": 2, "cell": {"a": 12.737, "b": 21.107, "c": 21.213}, "sites": [["Ca", "8a", 0.125, 0.125, 0.125], ["Ca", "8b", 0.125, 0.125, 0.625], ["Ca", "16g", 0.125, 0.125, 0.3729], ["Ga", "32h", 0.0848, 0.3044, 0.2497], ["Ga", "32h", 0.1237, 0.2612, 0.7506], ["Se", "32h", 0.0021, 0.0932, 0.2486], ["Se", "32h", 0.016, 0.083, 0.7514], ["Se", "32h", -0.0016, 0.2502, 0.1631], ["Se", "32h", 0.0016, 0.2501, 0.6636]], "relaxed_in": "r²SCAN", "starting_structure": "a measured one from the Crystallography Open Database"}, "ground_state": {"method": "r²SCAN", "program": "our DFT code", "energy_above_hull_meV_per_atom": 0, "magnetic_order": "none"}, "notes_on_the_results": {"notes": ["Charges from +3 to −3 were calculated, in a supercell of 56 atoms whose images lie 12.3 Å apart. There, at one mean-value k-point, away from Γ, VASP relaxed 55 defect structures with PBEsol, and then, with r²SCAN, the best at each charge that the defect held. A relaxation stops, often at its first step in the second functional, once it is predicted to gain under 4 meV more in the first or 8 meV in the second, and that gain is counted. One that runs out of steps may have up to 50 meV left. The size correction (after Kumagai and Oba) uses a static permittivity of 9.8 to 12.6 by axis. Of two sites it is on the one that is lowest at a charge of −3, by 0.14 eV in PBEsol. Its other charges were started only there, and on another site its levels may differ.", "As the Fermi level rises through the gap, the defect's charge seems to go from +2 to +1, then −1, then −2, then −3. (+2/+1) isn't settled, and came out 0.45 eV above the valence-band top and 2.58 eV below the conduction-band bottom. (+1/−1) isn't settled: at a charge of 0, its hole might trap itself in so polar a crystal, and no distortion that would trap it was calculated. Whatever that state's energy, the charges +1 and −1 cross 1.27 eV above the valence-band top and 1.76 eV below the conduction-band bottom, so the acceptor level is at least that deep. The charge of +1 may not be stable at all, since the state at a charge of 0 may lie lower. (−1/−2) lies 1.67 eV above the valence-band top and 1.37 eV below the conduction-band bottom. (−2/−3) lies 1.68 eV above the valence-band top and 1.35 eV below the conduction-band bottom.", "Counting from the valence-band top, the study from r²SCAN's energies, in the same gap, has (+2/+1) at 0.42 eV; (+1/−1) unsettled at 1.16 eV; (−1/−2) unsettled at 1.27 eV; (−2/−3) at 1.84 eV. That study's energy at a charge of −2 isn't plain r²SCAN's, whose self-interaction tends to spread a carrier. The trapped hole's energy is taken from its orbital, as calculated in the same structure without that carrier.", "At a charge of −3, its 4 nearest Se (at first 2.39 to 2.43 Å away) move by up to 0.2 Å outwards and 0.1 Å inwards. At a charge of −2, with one unpaired electron and 80% of the atoms' spin on two Se, its 4 nearest Se (at first 2.39 to 2.43 Å away) move by up to 0.3 Å outwards and 0.5 Å inwards. At a charge of −1, one Se atom nearby moves 1.1 Å towards the site, and then has 1 Se at 2.42 Å, 1 Ga at 2.57 Å and 1 Ca at 2.93 Å. At a charge of +1, one Se atom nearby moves 2.0 Å, into the empty site, and then has 2 Se at 2.36 to 2.39 Å. At a charge of +2, with one unpaired electron and 87% of the atoms' spin on two Se, one Se atom nearby moves 2.1 Å, into the empty site, and then has 2 Se at 2.38 Å.", "With self-interaction taken out, the study in r²SCAN traps a hole 1.84 eV from the valence-band top, at a charge of −2. Methods can differ by half an eV or more on such a carrier, even on one structure.", "The charge −2 is stable by only 0.01 eV, which is within this method's error, so it may not be stable at all. HSE06 often makes so wide a gap too narrow, by a few tenths of an eV or, in the widest, by over 2 eV, so levels may lie further from one edge or both than is given, and one just inside the true gap may be missed.", "The remaining notes are on the crystal's structure and ground state.", "An estimate puts this formula's other structure higher. It rests on a stored DFT result in our DFT code's r²SCAN+rVV10, shifted by a fit to the scale of our DFT code's r²SCAN. Only the shift depends on a structure that a learned potential relaxed."]}, "run_times": {"this_property": ["Our DFT code, r²SCAN single point (56 atoms, 2×2×2 k-mesh): 39 s on 4 vCPUs (AMD EPYC).", "Our DFT code, HSE06 single point with band energies (56 atoms, 4 k-points, bands at 3 k-points): 15 min on 32 vCPUs (AMD EPYC).", "Our DFT code, r²SCAN single point with band energies (56 atoms, 3×3×3 k-mesh, bands at 4 k-points): 35 s on 16 vCPUs (AMD EPYC).", "Our DFT code, r²SCAN DFPT Γ-point phonons, permittivity and Born charges with their ground state (56 atoms, 16 k-points, further k-points of its own for the field's response): 9.6 min on 16 vCPUs (AMD EPYC).", "pydefect, finite-size charge corrections, 75 runs: 1 to 3 s each on 4 vCPUs, summing to 2.7 min.", "Its runs, timed or not, include those on the perfect crystal, and the semilocal search for the defect's structures."]}}